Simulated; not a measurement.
{"formula": "Ni3PoO6", "space_group": "R3", "property": "refractive index and optical absorption", "method": {"name": "r²SCAN+U by independent particles, moved to HSE06's gap, without excitons, local fields, phonons or spin–orbit coupling", "program": "dft", "known_error": "We have no test on magnets, and in our tests on 54 other crystals with direct gaps over 1.2 eV, it missed the refractive index measured below the gap by 3% on average."}, "notes": ["HSE06 can hold up moments and open a false gap in a compound that is really a metal, as many with one d electron or a mixed valence are.", "The onsets share the error of HSE06's gap. In our tests on 44 magnetic insulators of 3d metals, HSE06 missed the measured gap, mostly an edge of absorption, by 0.7 eV on average, and was usually too wide.", "Coordinates of k are in the reciprocal axes of the conventional cell.", "The remaining notes are on the crystal's structure and ground state.", "Nearly all the compounds of Po from which the hull is built are copies of like elements' compounds, so a missing competing phase is likelier than usual.", "Without spin–orbit coupling, the gap in r²SCAN+U of a compound of Pb, Bi or Po can be far wider than the real one, as it is in PbTe and Bi₂Te₃.", "r²SCAN+U can choose the wrong magnetic order, or give one to a crystal that really has none."], "caution": "Some of these results are doubtful; see the notes after them.", "values": {"refractive_index_at_long_wavelengths": 2.48, "electronic_permittivity": 6.17, "refractive_index_at_589_nm": 2.92, "refractive_index_at_589_nm_by_polarisation": {"across c": 2.94, "along c": 2.88}, "birefringence_at_long_wavelengths": 0.049, "birefringence_at_589_nm": 0.062, "abbe_number": null, "onset_of_direct_absorption_at_1_per_μm_eV": 1.61, "onset_above_band_gap_eV": 0.33, "onset_of_direct_absorption_at_10_per_μm_eV": 2.32, "direct_absorption_at_589_nm_per_μm": 4.9, "efficiency_of_an_ideal_solar_cell_0.5_μm_thick_by_direct_absorption_percent": 23.2}, "structure": {"cell": {"a": 5.201, "c": 14.006}, "sites": [["Ni", "3a", 0, 0, 0], ["Ni", "3a", 0, 0, 0.2039], ["Ni", "3a", 0, 0, 0.4985], ["Po", "3a", 0, 0, 0.7001], ["O", "9b", 0.0305, 0.6643, 0.7668], ["O", "9b", 0.0289, 0.3657, 0.267]], "relaxed_in": "r²SCAN+U (U = 2.4 eV on Ni)", "starting_structure": "a guess, made by putting other elements into another crystal's structure, with its cell estimated from like compounds, by learned potentials and a fit to DFT's volumes"}, "ground_state": {"method": "r²SCAN+U", "program": "dft", "energy_above_hull_meV_per_atom": 34, "magnetic_order": "ferrimagnetic"}, "notes_on_the_results": {"notes": ["Every transition is moved up by 0.81 eV, which makes the least direct gap 1.40 eV, as in HSE06. The band gap in HSE06 is 1.28 eV, and without phonons nothing is absorbed between the two.", "The transition across r²SCAN+U's least direct gap, at a point near k = (0, 0, 0.1), is weak: its Kane energy 2|p|²/m is 0.02 eV, as a mean over polarisations (0.03 across c and 0.00 along c). The first transition at that point whose mean Kane energy is 1 eV or more lies 1.05 eV higher.", "The polarisations' onsets lie close together: their spread, from where one reaches 1 per μm to where all do, is 0.06 eV.", "Up to 8 eV, the mean ε₂, smoothed by 0.1 eV, has peaks of 4.6 at 2.7 eV, 5.8 at 3.2 eV and 4.6 at 5.2 eV.", "Light of 589 nm lies above the direct gap, so the index there is the real part of a complex one, which we haven't tested and which can change fast with the wavelength. The mean index doesn't rise from 656 nm to 486, where it is 2.82 and 2.76, so it has no Abbe number.", "Sunlight (AM1.5G) offers 36.2 mA/cm² above the band gap of 1.28 eV, of which a film 500 nm thick on a mirror, with no reflection at its front, absorbs 25.7 by direct transitions. With only the radiative loss of a perfect absorber with that gap, a film's efficiency would be 23.2%. That is as uncertain as the absorption near the edge.", "The shift exceeds the gap that it corrects, so the strength of the absorption near the edge is uncertain. Where that absorption is strong, the index is uncertain too, even at long wavelengths. In a magnet one shift for all transitions is crude, and those within an ion's own shell, which colour many such crystals, are missing. If p, d or f levels of Po form a band edge, spin–orbit coupling mixes them, which can brighten a weak or forbidden transition, though not one that parity forbids."]}, "run_times": {"this_property": ["HSE06 single point with band energies (10 atoms, 4×4×4 k-mesh, bands at 3 k-points, spin-polarised): 2.5 min on 16 vCPUs (Intel Xeon).", "r²SCAN+U single point with independent-particle optics, 2 runs (10 atoms, 7×7×7 k-mesh, spin-polarised): 4.3 min (1 k-point for the optics, 28 empty bands) and 61 min (42 empty bands, k·p interpolation between the k-points) on 4 vCPUs (Intel Xeon).", "Together these used 5.0 vCPU-hours."]}}